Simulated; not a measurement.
{"property": "capture of carriers at a defect's level", "host": "wurtzite GaN", "formula": "GaN", "space_group": "P6_3mc", "defect": "an interstitial F next to an interstitial F", "symbol": "F_i–F_i", "level": "(+1/0)", "series": ["Capture at the levels of F_i–F_i in wurtzite GaN", "Capture at the (+1/0) level of F_i in wurtzite GaN, alone and with a neighbouring defect"], "method": "Every value is calculated by DFT, and not measured, in our plane-wave PAW DFT code. Each is under its method's name: the screened hybrid HSE06; DD-r²SCAN, which is r²SCAN with a share of 1/ε∞ = 0.184 of unscreened exact exchange; the middle-range hybrid HISS; or plain r²SCAN, whose gap is too narrow. The cell has 156 sites, on r²SCAN's lattice, with one mean-value k-point and smooth cutoffs centred on 510 eV (HSE06 and HISS) and 570 eV (DD-r²SCAN and r²SCAN). Each charge's start came from a search of many sites, shapes and spins in r²SCAN and HSE06, on an earlier build. HSE06 relaxed those starts. To find two states that a downhill path joins, one charge's structure is then given the other charge and relaxed. Each method relaxed both states at those spins, and followed each along the line through the minima, with closed shells kept unpolarised. Lower electronic states were searched for at both minima's structures, and not at the other points. The points take a looser SCF tolerance than the default, which moved a test's energy by under 0.2 meV. Where the carrier leaves its orbital on the defect, the difference of the two curves is extended as a straight line. Levels have Kumagai and Oba's correction (Phys. Rev. B 89, 195205), and count from that method's own band edges. The ions beyond the cell are added, as a second vibration that a point charge displaces, to the relaxation energies, Huang–Rhys factors, light, barriers and cross-sections. Cross-sections follow Alkauskas, Yan and Van de Walle (Phys. Rev. B 90, 075202), on each method's anharmonic curves. All take HSE06's electron–phonon coupling with the bands within 26 meV of the edge, uncorrected for the cell's charge, and a point charge's Sommerfeld factor at HSE06's harmonic mean mass. That analysis is by our own code. There is no spin–orbit coupling, dispersion term, vibrational entropy or narrowing of the gap by vibrations.", "lab_check": {"result": "This kind missed most of the marks that were set before it was compared with measurements. Only its levels passed. The figures are HSE06's, mostly for Si, Ge and GaN, and no gate oxide or silicon nitride was checked.", "levels": "Passed in HSE06 and DD-r²SCAN, and missed in the other two. 55 of 57 were found, and missed by 0.13 eV on average (10% of the gap), and by up to 0.67. DD-r²SCAN's missed by 0.13, HISS's by 0.18 and r²SCAN's by 0.28. Differences within a host missed by 0.14 eV, which is 90% of their mean size, though those over 0.2 eV had the right sign in 93% of pairs. The only three in oxides (Ga₂O₃ and ZnO) were all about 0.4 eV too shallow (34 to 71% of their depth). HSE06's gaps of GaN and AlN are 8% too narrow, and the other hybrids' 5 to 16% too wide. Oxides' gaps may be further off.", "relaxation_energies": "Missed. 20 were too large by 0.17 eV on average (53% of the measured mean), as an offset and not a factor, and the other hybrids' were larger still. In GaN about 0.07 eV of that comes from how the measured ones are defined. Changes within a host were good to 28%, and those over 0.1 eV had the right sign in 96% of pairs. Ten phonon energies were 37% too low, largely as they leave out the ions beyond the cell.", "light": "Missed. All 16 energies were too low, by 0.45 eV on average (17%; DD-r²SCAN's missed by 12% and HISS's by 11%) and by up to 1.3 in ZnO, though changes over 0.2 eV within a host all had the right sign. Ten widths in GaN were within 11% on average, but their order was unreliable.", "cross_sections": "Missed badly. 30 of 44 got a value. The 16 that release under three times their relaxation energy were off by a median factor of 10, and by up to 10⁵. The other 14 were off by a median factor of about 6,000, and by up to 10¹⁰ or more, nearly all too low, as were all 7 at attractive centres.", "barriers": "Missed. The cross-sections' own had a value for only 11, which missed by 0.02 eV on average, or as much as their size. Of the 16 classical barriers on the curves, 8 were under 0.1 eV, and the rest were 0.12 to 2.3 eV. So a high barrier or a small cross-section here doesn't show that the real capture is slow."}, "known_error": "A random sample, of 69 levels of 25 defects, was repeated in HSE06 in a cell about twice as large, at one k-point. In gaps over 2 eV the levels moved by 0.3% of the gap on average, the relaxation energies by 1.5% of their mean and the barriers by 5% of theirs. In narrower gaps those were 1.3%, 7% and 27%, the last mostly in a few cases. Cross-sections typically moved under twofold, but at worst by over 10⁵ (in Ge). By the later, fuller set of those repeats, about one in nine distances between the minima, and one in seven Huang–Rhys factors, moved by 10% or more. Searching 26 crossings in all coordinates changed their barriers by about 20% of their mean, and lowered 5 by over 0.1 eV. In a small cell, VASP's HSE06 repeated 172 sums of the two relaxation energies to 0.3% of their mean in the wider gaps, and to 0.5% in the narrower. In one more it ended in another electronic state, and was 55% higher. A barrier that rests on an extended curve is rough. Searching 61 defects again, with three times the random moves, found a lower state at 7 of their 183 stable charges (4%).", "definitions": "Q is the mass-weighted distance along the straight line from the higher charge's minimum (x = 0) to the lower's (x = 1). A charge's relaxation energy is its energy at the other's structure above its own minimum. Its phonon energy is from the cell's curvature along Q about that minimum, and its Huang–Rhys factor counts the phonons in its relaxation. A barrier on the curves is the least classical energy at which the two states meet, with the carrier at its band's edge. Tunnelling or a crossing off the line can make a real activation energy far lower, and a repulsive centre's field adds to it. Marcus's is (released − λ)²/4λ, for the mean relaxation energy λ, where the two are within twofold. A capture is inverted if it releases more than the final charge's relaxation energy. Light's energies are vertical ones, between the level and that band's edge. They're given where they lie in the gap and both charges keep the carrier on the defect, and don't show that it glows. A width is at half height, for a Gaussian. It takes one vibration along the line for all those in the cell, and so is narrower than they would give wherever soft and stiff ones both take part. A cross-section is for direct capture by many phonons alone, into one final structure, and is the coefficient over √(3kT/m), with the density-of-states mass. It leaves out capture through excited or hydrogen-like states, other vibrations, Auger capture and light, so a real one can be far larger. The carrier is taken to be in its band, though many oxides trap holes by themselves. A host's atom between the sites, with an empty site beside it, has sometimes just swung aside by about 1 Å, with its bonds whole. A small v is a vacancy.", "notes_with_values_in_HSE06_unless_they_name_another_method": ["Some of these results are doubtful; see the notes after them."], "band_gap_eV": {"HSE06": 3.21, "DD-r²SCAN": 3.69, "HISS": 4.06, "r²SCAN": 2.36}, "level_above_valence_band_eV": {"HSE06": 2.04, "DD-r²SCAN": 2.3, "HISS": 2.45, "r²SCAN": 1.48}, "distance_between_the_minima_u½Å": {"HSE06": 1.7, "DD-r²SCAN": 1.63, "HISS": 1.55, "r²SCAN": 1.75}, "longest_move_of_an_atom_Å": {"HSE06": 0.17, "DD-r²SCAN": 0.15, "HISS": 0.13, "r²SCAN": 0.19}, "part_of_each_relaxation_energy_from_ions_beyond_the_cell_eV": 0.14, "states": [{"charge": 1, "net_spin_μB": 1, "structure_in_HSE06": "One F lies between the sites, with 2 Ga at 1.89 to 1.97 Å and 1 F at 2.16 Å. One F lies between the sites, with 2 Ga at 1.84 to 1.91 Å and 1 F at 2.16 Å. One N lies 0.86 Å from a 4-fold site of N, with 1 N at 1.37 Å and 2 Ga at 1.88 to 1.89 Å. A 4-fold site of N is empty, 1.17 Å from the F, 1.10 Å from the F and 2.37 Å from the N. Of the host's other atoms, these have drawn apart: Ga–N from 1.95 to 2.85 Å.", "relaxation_energy_eV": {"HSE06": 0.76, "DD-r²SCAN": 0.77, "HISS": 0.8, "r²SCAN": 0.71}, "phonon_energy_meV": {"HSE06": 43, "DD-r²SCAN": 45, "HISS": 48, "r²SCAN": 41}, "Huang_Rhys_factor": {"HSE06": 16.0, "DD-r²SCAN": 15.0, "HISS": 15.0, "r²SCAN": 16.0}}, {"charge": 0, "net_spin_μB": 0, "structure_in_HSE06": "One F lies between the sites, with 2 Ga at 1.87 to 2.03 Å and 1 F at 2.17 Å. One F lies between the sites, with 2 Ga at 1.84 to 1.91 Å and 1 F at 2.17 Å. One N lies 0.97 Å from a 4-fold site of N, with 1 N at 1.47 Å and 2 Ga at 1.81 Å. A 4-fold site of N is empty, 1.28 Å from the F, 1.02 Å from the F and 2.27 Å from the N. Of the host's other atoms, these have drawn apart: Ga–N from 1.95 to 2.79 Å.", "relaxation_energy_eV": {"HSE06": 0.75, "DD-r²SCAN": 0.76, "HISS": 0.79, "r²SCAN": 0.7}, "phonon_energy_meV": {"HSE06": 42, "DD-r²SCAN": 44, "HISS": 48, "r²SCAN": 39}, "Huang_Rhys_factor": {"HSE06": 16.0, "DD-r²SCAN": 16.0, "HISS": 15.0, "r²SCAN": 16.0}}], "electron_capture": {"reaction": "F_i–F_i(+1) + e⁻ → F_i–F_i(0)", "centre": "attractive", "energy_released_eV": {"HSE06": 1.18, "DD-r²SCAN": 1.39, "HISS": 1.61, "r²SCAN": 0.88}, "barrier_on_the_curves_eV": {"HSE06": 0.07, "r²SCAN": 0.01}, "Marcus's_barrier_eV": {"HSE06": 0.06, "DD-r²SCAN": 0.13, "HISS": 0.21, "r²SCAN": 0.01}, "emitted_light_eV": {"HSE06": 0.43, "DD-r²SCAN": 0.63, "HISS": 0.82, "r²SCAN": 0.18}, "its_width_at_0_K_eV": {"DD-r²SCAN": 0.47, "HISS": 0.49}, "absorbed_light_that_frees_the_carrier_eV": {"HSE06": 1.93, "DD-r²SCAN": 2.15, "HISS": 2.41, "r²SCAN": 1.59}, "doubts_on_the_cross_section": "An attractive centre often captures much faster through its hydrogen-like states.", "direct_multiphonon_cross_section_at_300_K_cm²": {"HSE06": 3.8e-18, "DD-r²SCAN": 7.6e-19, "HISS": 1.3e-19, "r²SCAN": 1.4e-17}, "its_range_among_the_hybrids_in_decades": 1.5, "in_HSE06": {"coupling_eV_per_u½Å": 0.0008, "coupling_taken_at": "F_i–F_i(0)", "Sommerfeld_factor_at_300_K": 7.4, "coefficient_at_300_K_cm³_per_s": 1e-10, "cross_section_cm²": {"150 K": 5.6e-18, "450 K": 3.4e-18}, "its_activation_energy_near_300_K_eV": -0.01}}, "hole_capture": {"reaction": "F_i–F_i(0) + h⁺ → F_i–F_i(+1)", "centre": "neutral", "energy_released_eV": {"HSE06": 2.04, "DD-r²SCAN": 2.3, "HISS": 2.45, "r²SCAN": 1.48}, "barrier_rests_on_an_extended_curve_in": "DD-r²SCAN and r²SCAN", "Marcus's_barrier_eV": {"HSE06": 0.55, "DD-r²SCAN": 0.78, "HISS": 0.86, "r²SCAN": 0.22}, "emitted_light_eV": {"HSE06": 1.28, "DD-r²SCAN": 1.54, "HISS": 1.65, "r²SCAN": 0.77}, "its_width_at_0_K_eV": {"HSE06": 0.46, "DD-r²SCAN": 0.47, "HISS": 0.49, "r²SCAN": 0.44}, "absorbed_light_that_frees_the_carrier_eV": {"HSE06": 2.78, "DD-r²SCAN": 3.06, "HISS": 3.24, "r²SCAN": 2.18}, "direct_multiphonon_cross_section_at_300_K_cm²": {"HSE06": 6.2e-21, "DD-r²SCAN": 1e-22, "HISS": 3.1e-23, "r²SCAN": 5e-18}, "its_range_among_the_hybrids_in_decades": 2.3, "in_HSE06": {"coupling_eV_per_u½Å": 0.0082, "coupling_taken_at": "F_i–F_i(+1)", "Sommerfeld_factor_at_300_K": 1.0, "coefficient_at_300_K_cm³_per_s": 6.2e-14, "cross_section_cm²": {"150 K": 1.6e-21, "450 K": 3.2e-20}, "its_activation_energy_near_300_K_eV": 0.09}}, "agreement_between_methods": {"the_level_lies": {"in the gap's upper half": "HSE06, DD-r²SCAN, HISS and r²SCAN"}, "the_lower_barrier_on_the_curves_is": {"the electron's": "HSE06, DD-r²SCAN, HISS and r²SCAN"}, "the_electron's_capture_is": {"inverted": "HSE06, DD-r²SCAN, HISS and r²SCAN"}, "the_hole's_capture_is": {"inverted": "HSE06, DD-r²SCAN, HISS and r²SCAN"}, "range_of_λ_among_the_hybrids_as_percent_of_its_mean": 6}, "atoms_in_HSE06": {"orbital_that_takes_the_carrier": "By Löwdin's projections at x = 0.5 and one k-point, which can make like atoms differ, it has 60% on N1 (mostly p) and 15% on N2 (mostly p), and 2% on the half of the atoms that is furthest from the defect.", "bonds_and_near_distances_that_change_most_Å_from_+1_to_0": ["N1–N2 1.365 → 1.474", "N1–Ga4 1.888 → 1.807", "Ga2–N1 1.878 → 1.811", "Ga7–N2 1.924 → 1.859", "N2–Ga6 1.921 → 1.856", "Ga4–F1 1.974 → 2.031"], "columns": "atom | place at x = 0, in Å from the defect's middle | move to x = 1, in Å | moments at x = 0 and 1, in μB | Bader charges likewise", "nearest_atoms": ["F1 | 0.67 0.25 -1.15 | 0.08 0.07 -0.05 | 0.00 0.00 | -0.82 -0.83", "N1 | 0.73 -0.60 1.59 | -0.08 0.01 -0.08 | 0.56 0.00 | -0.81 -1.17", "F2 | -1.14 0.38 0.04 | 0.00 -0.01 -0.17 | 0.00 0.00 | -0.81 -0.81", "N2 | 1.85 -1.24 2.06 | -0.01 0.00 0.04 | 0.19 0.00 | -1.06 -1.21", "Ga1 | -2.23 -1.08 0.31 | 0.04 0.01 0.01 | 0.00 0.00 | 1.76 1.76", "Ga2 | -0.56 0.13 2.75 | 0.04 -0.01 -0.04 | 0.02 0.00 | 1.71 1.71", "Ga3 | -0.18 -0.02 -2.81 | 0.00 0.00 0.01 | 0.00 0.00 | 1.76 1.77", "Ga4 | 1.62 -1.05 -0.01 | -0.02 0.01 0.06 | 0.02 0.00 | 1.79 1.78", "Ga5 | -0.29 2.08 0.25 | 0.02 -0.05 0.01 | 0.00 0.00 | 1.78 1.79", "N3 | 1.42 -1.00 -3.20 | 0.00 -0.01 -0.01 | 0.00 0.00 | -1.68 -1.68", "Ga6 | 1.41 -2.95 2.82 | 0.00 0.04 -0.03 | 0.04 0.00 | 1.70 1.69", "Ga7 | 3.12 -0.01 2.81 | -0.04 -0.02 -0.03 | 0.04 0.00 | 1.70 1.69"]}, "curves_in_HSE06": {"columns": "x | Q in u½Å | the cell's energy in eV above its own minimum, of F_i–F_i(+1) | of F_i–F_i(0). Brackets mark a point that the curve leaves out, as one charge's electrons are changing their state there or before it, and a dash one that wasn't obtained.", "points": ["-1.95 | -3.30 | 2.605 | (4.817)", "-1.44 | -2.45 | 1.407 | (3.511)", "-0.96 | -1.62 | 0.607 | 2.321", "-0.47 | -0.80 | 0.145 | 1.313", "0.00 | 0.00 | 0.000 | 0.603", "0.25 | 0.42 | 0.040 | 0.338", "0.50 | 0.85 | 0.156 | 0.150", "0.75 | 1.27 | 0.348 | 0.037", "1.00 | 1.70 | 0.612 | 0.000", "1.48 | 2.52 | 1.319 | 0.139", "2.01 | 3.40 | 2.352 | 0.598", "2.54 | 4.31 | (3.616) | 1.398", "3.11 | 5.27 | – | 2.597"]}, "host_crystal": {"primitive_cell_Å": ["3.1839 0.0000 0.0000", "-1.5920 2.7574 0.0000", "0.0000 0.0000 5.1846"], "supercell_matrix": [[3, -1, 1], [-2, -3, 2], [1, -2, -2]], "nearest_image_Å": 12.6, "means_over_directions_in_r²SCAN": {"optical_permittivity": 5.43, "static_permittivity": 9.95, "mean_longitudinal_optical_phonon_meV": 91}, "masses_of_one_band_and_valley_in_HSE06": {"electron": {"density_of_states": 0.2, "harmonic_mean": 0.2}, "hole": {"density_of_states": 1.4, "harmonic_mean": 0.51}}}, "notes_on_the_results": {"notes_with_values_in_HSE06_unless_they_name_another_method": ["F_i–F_i(0) is never the lowest charge (a negative U), by at least 0.30 eV: +1 and -1 are equal at 1.74 eV from the valence band's edge."]}, "run_times": ["HSE06 relaxation and search for lower electronic states in our DFT code, 3 runs (158 atoms): 23 to 29 s each on one H100.", "HSE06 in our DFT code: both charges' relaxations, the points of both curves, and the searches for lower electronic states (158 atoms): 178 s on one H100.", "HSE06 relaxation of the perfect supercell, and band edges in the primitive cell, in our DFT code (156 atoms): 16 s on one H200.", "HSE06 electron–phonon couplings with the band edges in our DFT code (158 atoms): 133 s on one H100.", "DD-r²SCAN in our DFT code: both charges' relaxations, the points of both curves, and the searches for lower electronic states (158 atoms): 285 s on one H100.", "DD-r²SCAN relaxation of the perfect supercell, and band edges in the primitive cell, in our DFT code (156 atoms): 23 s on one H200.", "HISS in our DFT code: both charges' relaxations, the points of both curves, and the searches for lower electronic states (158 atoms): 243 s on one H100.", "HISS relaxation of the perfect supercell, and band edges in the primitive cell, in our DFT code (156 atoms): 27 s on one H200.", "r²SCAN in our DFT code: both charges' relaxations, the points of both curves, and the searches for lower electronic states (158 atoms): 855 s on 32 vCPUs (Intel Xeon 6975P-C).", "r²SCAN relaxation of the perfect supercell, and band edges in the primitive cell, in our DFT code (156 atoms): 24 s on 32 vCPUs (AMD EPYC)."]}